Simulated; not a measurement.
{"material": "amorphous Si₃₉La₃₄Mg₂₇ oxide", "family": "silicate, aluminate and oxynitride glasses", "design": {"Al": 0, "Mg": 27, "Sr": 0, "La": 34, "Y": 0, "Sc": 0, "Ta": 0, "Ti": 0, "nitrogen": 0}, "nominal_atomic_percent": {"Si": 15.23, "La": 13.28, "Mg": 10.55, "O": 60.94}, "method": "A learned potential (a NEP fitted to r²SCAN) cooled 16 melts of about 400 atoms from 3698 K at 7 K/ps in LAMMPS. Anions were kept from pairing in the melts, and any percentage of N in the name is of the anions. The densities and neighbours are the potential's, at 300 K, over the 16 that stayed amorphous. The mean coordination counts the anions around a cation, which lie within 3.2 Å of La, 2.7 Å of Mg and 2.1 Å of Si. The neighbours are counted in the same way. The rest are means over small cells, which the potential quenched faster. r²SCAN in the DFT code relaxed the atoms without spin, in a cell whose volume the potential had set, and HSE06 was run on the result. A gap lies between a cell's highest filled and lowest empty levels at Γ, so tail and defect states count. The formation energy is from the elements' crystals and O₂ and N₂ molecules, with no correction. The quench is many orders of magnitude faster than any real melt's, and the glass has no hydrogen or pores, so a deposited film may be denser or lighter. This composition may crystallise or unmix when it is really melted.", "check_against_measurements": {"summary": "This method's density was compared with 56 measurements on bulk silicate, aluminate and oxynitride glasses, of which 23 were new after the potential's last refit. It was 4% low on average and 11% low at worst, in the only glass with Ta, and a change between two glasses was off by 3.7% (root mean square). Only one glass had Ti, and every one with nitrogen also had Mg, Sr, Sc, Y or La. The number density is the same quantity over the known mean mass, so it has the same errors. No deposited film was compared, and nor was any gap, formation energy or coordination number.", "properties": {"density": {"bar": "met", "least_change_taken_as_resolved": "8%"}, "number density": {"bar": "met", "least_change_taken_as_resolved": "8%"}}}, "density_g_per_cm3": {"mean": 4.211, "standard_error": 0.012}, "atoms_per_nm3": {"mean": 72.385, "standard_error": 0.215}, "mean_coordination": {"mean": 5.384, "standard_error": 0.014}, "formation_energy_ev_per_atom": {"mean": -3.229, "standard_error": 0.007}, "r2scan_gap_ev": {"mean": 4.407, "standard_error": 0.049}, "hse06_gap_ev": {"mean": 5.489, "standard_error": 0.046}, "each_glass_density_g_per_cm3": [4.269, 4.32, 4.131, 4.148, 4.2, 4.21, 4.179, 4.21, 4.205, 4.185, 4.184, 4.224, 4.251, 4.207, 4.182, 4.265], "neighbours": {"La": {"O": {"number": 7.427, "distance_angstrom": 2.578}}, "Mg": {"O": {"number": 4.81, "distance_angstrom": 2.076}}, "Si": {"O": {"number": 4.001, "distance_angstrom": 1.638}}}, "small_cells": {"asked": 6, "relaxed": 6, "with_hse06": 6, "whose_relaxation_ended_early": 0, "with_crystalline_order": 0}, "run_times": ["a learned potential's quench at 7 K/ps in LAMMPS, 4 melts to a run, 4 runs (397 to 402 atoms): 3,033 to 3,210 s each on 4 vCPUs (AMD EPYC).", "a learned potential's quench of 6 small cells in LAMMPS (77 atoms): 225 s on 4 vCPUs (AMD EPYC).", "r²SCAN relaxation, 6 runs (77 to 82 atoms): 33 to 97 s each on 16 vCPUs (AMD EPYC, Intel Xeon).", "r²SCAN single point, 6 runs (77 to 82 atoms): 6 to 11 s each on 16 vCPUs (AMD EPYC).", "HSE06 single point, 6 runs (77 to 82 atoms): 14 to 22 s each on 16 vCPUs (AMD EPYC)."]}